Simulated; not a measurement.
{"formula": "Ru2MnGe", "space_group": "Fm-3m", "property": "surface energy and work function", "of": {"face": "(1 1 1)", "termination": "half a plane of Ge, with Ru at 0.85 Å beneath it as cut"}, "method": {"name": "r²SCAN on a slab", "program": "dft", "known_error": "In our r²SCAN tests on four faces of Fe and Ni, work functions were 0.25 to 1.0 eV too low, and Fe's mean surface energy matched measurement; other magnets' are untested."}, "notes": ["Those differ slightly, which adds to the error of any difference between the runs, and can by itself fail a check.", "The slab was started in the crystal's magnetic order, and no other was tried at the face.", "The surface stress is rough: in our test on one face of a metal, it went from 0.8 to 1.9 N/m with the mesh and the thickness.", "The moments are sizes, for each element's outermost atoms, however deep those lie. Each is within a sphere whose radius is about 0.4 of its atom's shortest bond, so a change in that bond at the face changes the value by that alone.", "The cut leaves half of one plane on each side, and a face that ends in a whole plane can have very different values.", "The cut breaks 25.9 Ru–Ge (2.58 to 2.60 Å), 19.4 Mn–Ge (2.99 Å), 19.4 Ru–Ru (2.97 Å) and 13.0 Ru–Mn (2.58 Å) bonds per nm², for the two new faces together.", "The slab is bare and stoichiometric. A learned potential (PET-OMat) chose its cut and starting positions, from which r²SCAN relaxed it. A reconstruction may have been missed, and no other thickness was tried.", "The remaining notes are on the crystal's structure and ground state.", "r²SCAN can give a metal moments that are too large, or that the real one lacks, and can choose the wrong order."], "caution": "The crystal's structure or ground state is in some doubt; see the notes after the results.", "values": {"surface_energy_J_per_m2": 2.73, "work_function_eV": 4.66, "tensile_surface_stress_averaged_over_directions_N_per_m": 1.2, "outer_atoms_move_out_from_slab_middle_A": {"Ge": -0.18}, "moment_within_spheres_of_topmost_atoms_μB": {"Mn": 3.44}, "their_moment_within_spheres_in_the_crystal_μB": {"Mn": 3.37}}, "structure": {"cell": {"a": 5.971}, "sites": [["Ru", "8c", 0.25, 0.25, 0.25], ["Mn", "4a", 0, 0, 0], ["Ge", "4b", 0.5, 0.5, 0.5]], "relaxed_in": "r²SCAN", "starting_structure": "a calculated one from the Materials Cloud three-dimensional crystals database, as copied in the data set Massive Atomic Diversity", "slab": {"atoms": 32, "thickness_A": 13.8, "surface_cell": {"a": 4.22, "b": 7.31, "gamma": 90.0}}}, "ground_state": {"method": "r²SCAN", "program": "dft", "energy_above_hull_meV_per_atom": 0, "magnetic_order": "antiferromagnetic"}, "notes_on_the_results": {"notes": ["Another cut of this face gives 2.65 J/m², as the mean of its two sides.", "Another cut of this face gives 2.55 J/m², as the mean of its two sides.", "The remaining notes are on the crystal's structure and ground state.", "In its magnetic order, a distortion shifts atoms by up to 0.01 Å, which is averaged out in the structure that is given."]}, "run_times": {"this_property": ["The learned potential PET-OMat, first guess at the structure, which DFT may not use (8 atoms): 9 s on 4 vCPUs (Intel Xeon).", "The learned potential PET-OMat, screening and relaxations of candidate slabs, 3 runs (at most 96 atoms): from 22 s (1 face) to 65 s (7 faces) on 16 vCPUs, summing to 1.8 min.", "r²SCAN relaxation in a fixed cell, 4 runs (spin-polarised, cell with vacuum): from 32 s (16 atoms, 81 k-points, 5 steps) to 3.0 min (32 atoms, 45 k-points, 6 steps) on 16 vCPUs (AMD EPYC), summing to 6.0 min.", "r²SCAN single point, 7 runs (spin-polarised): from 23 s (8 atoms, 1,690 k-points) to 2.4 min (32 atoms, 104 k-points, cell with vacuum) on 16 vCPUs (AMD EPYC), summing to 11 min.", "r²SCAN single point, 2 runs (spin-polarised, cell with vacuum): 61 s (16 atoms, 169 k-points) and 8.4 min (32 atoms, 104 k-points) on 16 vCPUs (AMD EPYC).", "r²SCAN relaxation in a fixed cell (32 atoms, 45 k-points, spin-polarised, cell with vacuum, 4 steps): 11 min on 16 vCPUs (AMD EPYC).", "Together these used 10 vCPU-hours.", "These runs were for 5 cuts of its faces together."]}}